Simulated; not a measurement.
{"formula": "Cs2RbTlI4", "space_group": "P2/m", "property": "Bader charges", "method": {"name": "r²SCAN+rVV10, with Bader's analysis of the density", "program": "our DFT code", "known_error": "In our tests on over 100 crystals, our DFT code's and VASP's mean charges of an element differed by 0.01 e in the median, and by about 0.3 e at most, in perchlorates, where our DFT code's match a calculation with all the electrons."}, "notes": ["A Bader charge is not an oxidation state: in a salt it's usually smaller, and in an alloy it also counts how the atoms share the space.", "Our own script averages the atoms' charges, and gives any maximum of the density on a bond between two like atoms of a non-metal or metalloid to those atoms.", "The values leave out spin–orbit coupling.", "The remaining notes are on the crystal's structure and ground state.", "Without spin–orbit coupling, the gap in r²SCAN+rVV10 of a halide of Tl or Pb is typically about 10% too narrow.", "With spin–orbit coupling a gap in r²SCAN+rVV10 is usually too narrow, so it needn't be nearer the real one than the gap without."], "values": {"mean_charges_e": {"Cs": 0.81, "Rb": 0.82, "Tl": 0.61, "I": -0.76}, "mean_basin_volumes_Å3": {"Cs": 41.8, "Rb": 30.4, "Tl": 35.9, "I": 60.7}}, "structure": {"cell": {"a": 9.034, "b": 5.214, "c": 9.09, "beta": 109.3}, "sites": [["Cs", "1a", 0, 0, 0], ["Cs", "1e", 0.5, 0.5, 0], ["Rb", "1f", 0, 0.5, 0.5], ["Tl", "1g", 0.5, 0, 0.5], ["I", "2m", 0.2495, 0, 0.7301], ["I", "2n", 0.2633, 0.5, 0.2732]], "relaxed_in": "r²SCAN+rVV10", "starting_structure": "a calculated one from the Alexandria database"}, "ground_state": {"method": "r²SCAN+rVV10", "program": "our DFT code", "energy_above_hull_meV_per_atom": 34, "magnetic_order": "none"}, "notes_on_the_results": {"notes": ["The basins leave out 3% of the cell, where the density is under 0.001 electrons per bohr³."]}, "run_times": {"this_property": ["Our DFT code, r²SCAN+rVV10 single point with Bader charges (8 atoms, 96 k-points): 25 s on 4 vCPUs (Intel Xeon)."]}}